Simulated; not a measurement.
{"formula": "Nb2NiSn", "space_group": "P4/mmm", "property": "Bader charges", "method": {"name": "r²SCAN, with Bader's analysis of the density", "program": "our DFT code", "known_error": "In our tests on over 100 crystals, our DFT code's and VASP's mean charges of an element differed by 0.01 e in the median, and by about 0.3 e at most, in perchlorates, where our DFT code's match a calculation with all the electrons."}, "notes": ["A Bader charge is not an oxidation state: in a salt it's usually smaller, and in an alloy it also counts how the atoms share the space.", "Our own script averages the atoms' charges, and gives any maximum of the density on a bond between two like atoms of a non-metal or metalloid to those atoms.", "Electrons between the atoms, as in an electride, count as an atom's unless the density has a maximum there.", "The values leave out spin–orbit coupling."], "structure": {"cell": {"a": 3.899, "c": 4.391}, "sites": [["Nb", "2e", 0, 0.5, 0.5], ["Ni", "1a", 0, 0, 0], ["Sn", "1c", 0.5, 0.5, 0]], "relaxed_in": "r²SCAN", "starting_structure": "a calculated one from the Alexandria database"}, "values": {"mean_charges_e": {"Nb": 0.57, "Ni": -0.68, "Sn": -0.45}, "mean_basin_volumes_Å3": {"Nb": 15.8, "Ni": 15.1, "Sn": 20.1}}, "ground_state": {"method": "r²SCAN", "program": "our DFT code", "energy_above_hull_meV_per_atom": 111, "magnetic_order": "none"}, "run_times": {"this_property": ["Our DFT code, r²SCAN single point with Bader charges (4 atoms, 3,136 k-points): 18 s on 4 vCPUs (AMD EPYC)."]}}